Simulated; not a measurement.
{"formula": "TmIn3", "space_group": "Pm-3m", "property": "relaxed structure and ground state", "method": {"name": "r²SCAN", "program": "VASP 6.6.1", "in_general": "The crystal is relaxed with density functional theory in VASP, a plane-wave PAW code, using r²SCAN, a meta-GGA functional, with spin. DFT starts from a learned potential's guess (PET-MAD or PET-OMat) where that lies near the starting structure, and from the starting structure too where the guess goes far. A few collinear magnetic orders are tried wherever a moment survives, and the relaxation keeps the starting symmetry unless such an order lowers it. All this is at 0 K, for perfectly ordered crystals, without zero-point energy, spin–orbit coupling, a Hubbard U or long-range dispersion forces. VASP gives the energies, forces and stresses, and our own optimiser moves the atoms and the cell, with the stress corrected for the finite cutoff.", "caveats": ["Holding 4f in the core leaves false steps in formation energy. Beyond La's own error against measurement, our sesquioxides in plain r²SCAN are bound too weakly by 0.4 eV for each Pr, 0.2 for Nd and 0.1 for Sm, Gd or Lu, and too strongly by 0.1 for Tb to Er and 0.25 for Tm.", "The steps are smaller in halides and alloys. The energy above competing phases mostly cancels these steps. A frozen 4f shell overstates the lanthanides' contraction. In our r²SCAN tests against measured cells, insulators' volumes were typically 2% too large with Pr or Nd and 1 to 2% too small with Dy to Tm, against 0.5% too large with Y, La or Lu.", "Our PAW files hold the 4f electrons of Tm in the core, as those of a trivalent ion, so its 4f moments and levels are left out unless a method treats that shell by name."]}, "notes": ["Tm is calculated as trivalent, with its 4f electrons held in the core, so their moment and levels are left out.", "Holding 4f in the core leaves false steps in formation energy. Beyond La's own error against measurement, our sesquioxides in plain r²SCAN are bound too weakly by 0.4 eV for each Pr, 0.2 for Nd and 0.1 for Sm, Gd or Lu, and too strongly by 0.1 for Tb to Er and 0.25 for Tm. The steps are smaller in halides and alloys. The energy above competing phases mostly cancels these steps. A frozen 4f shell overstates the lanthanides' contraction. In our r²SCAN tests against measured cells, insulators' volumes were typically 2% too large with Pr or Nd and 1 to 2% too small with Dy to Tm, against 0.5% too large with Y, La or Lu."], "structure": {"cell": {"a": 4.575}, "sites": [["Tm", "1a", 0, 0, 0], ["In", "3c", 0, 0.5, 0.5]], "relaxed_in": "r²SCAN", "starting_structure": "a measured one from the Crystallography Open Database", "before_relaxation": {"space_group": "Pm-3m", "cell": {"a": 4.549}, "sites": [["Tm", "1a", 0, 0, 0], ["In", "3c", 0, 0.5, 0.5]]}}, "values": {"volume_Å3_per_atom": 23.94, "density_g_per_cm3": 8.9, "band_gap_eV": 0.0, "magnetic_order_without_4f_moments": "none"}, "measured": ["Measured at an unlisted temperature: a = 4.549 Å (Yatsenko et al., Journal of the Less-Common Metals 90, 95, 1983; COD 1539395). The relaxed volume is 1.7% larger."], "notes_on_the_results": {"notes": ["Relaxed TmIn₃: space group Pm-3m, 4 atoms in the primitive cell, 23.94 Å³ per atom, 8.90 g/cm³", "Neighbours: Tm has 12 In at 3.24 Å [cuboctahedron]. In has 4 Tm at 3.24 Å and 8 In at 3.24 Å [cuboctahedron].", "Formation energy: −0.476 eV per atom, from hcp Tm (space group P6_3/mmc) and tetragonal In (space group I4/mmm).", "Magnetism: no moments survive from a start with parallel spins. Tm's 4f moment is left out, since its 4f electrons are held in the core.", "Band gap (r²SCAN): none, so it is a metal. The density of states at the Fermi level, averaged over about 0.1 eV, is 0.46 per eV per atom."]}, "run_times": {"this_calculation": ["VASP, r²SCAN single point (4 atoms, 54 k-points, spin-polarised, light settings): 39 s on 4 vCPUs (AMD EPYC).", "The learned potential PET-OMat, finite-difference Hessian to precondition DFT's relaxation, 2 runs (4 atoms): 9 s each on 4 vCPUs (AMD EPYC).", "VASP, r²SCAN relaxation (4 atoms, 256 k-points, 3 steps): 94 s on 4 vCPUs (AMD EPYC).", "VASP, r²SCAN relaxation (4 atoms, 1,372 k-points, 3 steps): 2.4 min on 16 vCPUs (AMD EPYC).", "VASP, r²SCAN single point with band energies (4 atoms, 500 k-points, bands at 55 k-points): 1.9 min on 4 vCPUs (AMD EPYC).", "Together these used 56 vCPU-minutes."]}}